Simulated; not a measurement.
{"material": "amorphous Al₀.₈Nd₀.₂O₁.₅ on 4H-SiC", "family": "amorphous insulators on GaN and silicon carbide", "design": {"channel": "4H-SiC", "host": "Al", "guest": "Nd", "share": 0.2, "nitrogen": 0}, "what": "one periodic stack of amorphous Al₀.₈Nd₀.₂O₁.₅ and 4H-SiC(0001), with two interfaces", "formula": "Al35Nd9C120H24O78Si120", "method": "Quenched from the melt with the learned potential PET-MAD, and partly relaxed in r²SCAN (our DFT code) with the channel's inner planes held. The barriers use this stack's line-up, HSE06 edges for the channel, and dielectric-dependent PBE0 edges for the vibrating glass. The channel is two mirrored halves, whose backs are capped with hydrogen and face each other across a gap.", "check_against_measurements": {"summary": "Barriers for holes were compared with 18 photoemission values from three groups, mostly of simple oxides on GaN. A change of insulator within one group's values was 0.63 eV off, against 1.03 eV for predicting no change, but among the metal oxides alone it was hardly better than predicting no change. Barriers for electrons failed the same check (1.6 eV off, no better than no change), and oxynitrides, the interface's own dipole and the other properties are unchecked.", "properties": {"barrier for holes": {"bar": "missed, with an error in a change of 0.63 eV, where 0.5 was allowed and predicting no change gives 1.03", "least_change_taken_as_resolved": "0.65 eV"}}, "failed": {"barrier for electrons": "an error in a change of 1.63 eV, against a bar of 0.50 and 1.60 for predicting no change"}}, "known_limit": "Against 12 measured cases on GaN and SiC, ten of this method's conduction edges were within about 0.8 eV, as often high as low. MgO's was about 3 eV too low, and that of an oxide of Al and Ti 1.5 eV too high. So a change in the barrier for electrons between insulators was no better than predicting none. Where our DFT code holds a lanthanide's 4f shell in the core, it uses pslibrary's PAW files with an added f projector. That projector was set by agreement with VASP, so a repeat in VASP isn't wholly independent.", "caveats": ["The learned potential treated Nd as La. DFT has Nd with its 4f shell in the core, so the edges leave out any 4f levels.", "By our own rule, a cell is partly crystallised if its cations' strongest Bragg peak is over half a perfect crystal's. Glassy ones have 0.15 to 0.4 of it, and some lie between.", "The hybrid's gaps of these glasses can miss those of real films by about 2 eV either way. Silica's is 9.9 eV against a measured 8.9 (Afanas'ev and Stesmans, 2000), and MgO's barriers on GaN are 2.3 eV for holes and 0.1 for electrons, against a measured 1.2 and 2.8 (Supardan and colleagues, 2019)."], "against_photoemission": "This very pair wasn't compared. In the check's Al₂O₃ on 4H-SiC, the insulator's conduction edge over the channel's valence edge is 0.82 eV below one group's measured value, and the barrier for holes is 0.71 eV above one group's measured value. This design may miss by another amount.", "quench_ps": 13.8, "partly_crystallised": false, "strongest_bragg_peak_of_the_cations": 0.24, "barriers_ev": {"electrons": 0.881, "holes": 2.703}, "r2scan_gap_at_one_k_point_ev": 2.955, "largest_force_left_ev_angstrom": 0.089, "structure_from_learned_potential": {"lattice_angstrom": [[9.228, 5.328, 0.0], [-9.228, 5.328, 0.0], [0.0, 0.0, 44.847]], "sites_fractional": [["Si", 0.9997, 0.4977, 0.6104], ["Si", 0.1654, 0.8285, 0.6112], ["Si", 0.0005, 0.0008, 0.6106], ["Si", 0.1658, 0.3334, 0.611], ["Si", 0.3386, 0.6715, 0.6099], ["Si", 0.3315, 0.1614, 0.6118], ["Si", 0.494, 0.4992, 0.6143], ["Si", 0.6712, 0.8357, 0.6087], ["Si", 0.5037, 0.0015, 0.6096], ["Si", 0.6684, 0.3298, 0.6125], ["Si", 0.833, 0.6651, 0.6119], ["Si", 0.8351, 0.1662, 0.6092], ["C", 0.1681, 0.665, 0.5968], ["C", 0.3339, 0.998, 0.5974], ["C", 0.1681, 0.1674, 0.5976], ["C", 0.3316, 0.5001, 0.5976], ["C", 0.5033, 0.8354, 0.5957], ["C", 0.4991, 0.3329, 0.5997], ["C", 0.6641, 0.6635, 0.5982], ["C", 0.8369, 0.001, 0.5958], ["C", 0.6689, 0.1661, 0.5961], ["C", 0.8329, 0.4989, 0.5975], ["C", 0.0003, 0.8337, 0.5976], ["C", 0.001, 0.3319, 0.5963], ["Si", 0.1668, 0.6663, 0.5548], ["Si", 0.3333, 0.9998, 0.555], ["Si", 0.167, 0.1669, 0.555], ["Si", 0.3329, 0.4998, 0.5551], ["Si", 0.5004, 0.8337, 0.5541], ["Si", 0.5, 0.3337, 0.5561], ["Si", 0.6656, 0.6651, 0.5555], ["Si", 0.834, 0.0002, 0.5541], ["Si", 0.667, 0.1668, 0.5545], ["Si", 0.8329, 0.4997, 0.5553], ["Si", 0.9999, 0.8334, 0.5552], ["Si", 0.0003, 0.3332, 0.5545], ["C", 0.1667, 0.5, 0.541], ["C", 0.3333, 0.8333, 0.541], ["C", 0.1667, 1.0, 0.541], ["C", 0.3333, 0.3333, 0.541], ["C", 0.5, 0.6667, 0.541], ["C", 0.5, 0.1667, 0.541], ["C", 0.6667, 0.5, 0.541], ["C", 0.8333, 0.8333, 0.541], ["C", 0.6667, 1.0, 0.541], ["C", 0.8333, 0.3333, 0.541], ["C", 0.0, 0.6667, 0.541], ["C", 0.0, 0.1667, 0.541], ["Si", 0.1667, 0.5, 0.4988], ["Si", 0.3333, 0.8333, 0.4988], ["Si", 0.1667, 1.0, 0.4988], ["Si", 0.3333, 0.3333, 0.4988], ["Si", 0.5, 0.6667, 0.4988], ["Si", 0.5, 0.1667, 0.4988], ["Si", 0.6667, 0.5, 0.4988], ["Si", 0.8333, 0.8333, 0.4988], ["Si", 0.6667, 1.0, 0.4988], ["Si", 0.8333, 0.3333, 0.4988], ["Si", 0.0, 0.6667, 0.4988], ["Si", 0.0, 0.1667, 0.4988], ["C", 0.1667, 0.6667, 0.4847], ["C", 0.3333, 0.0, 0.4847], ["C", 0.1667, 0.1667, 0.4847], ["C", 0.3333, 0.5, 0.4847], ["C", 0.5, 0.8333, 0.4847], ["C", 0.5, 0.3333, 0.4847], ["C", 0.6667, 0.6667, 0.4847], ["C", 0.8333, 0.0, 0.4847], ["C", 0.6667, 0.1667, 0.4847], ["C", 0.8333, 0.5, 0.4847], ["C", 0.0, 0.8333, 0.4847], ["C", 0.0, 0.3333, 0.4847], ["Si", 0.1667, 0.6667, 0.4426], ["Si", 0.3333, 0.0, 0.4426], ["Si", 0.1667, 0.1667, 0.4426], ["Si", 0.3333, 0.5, 0.4426], ["Si", 0.5, 0.8333, 0.4426], ["Si", 0.5, 0.3333, 0.4426], ["Si", 0.6667, 0.6667, 0.4426], ["Si", 0.8333, 0.0, 0.4426], ["Si", 0.6667, 0.1667, 0.4426], ["Si", 0.8333, 0.5, 0.4426], ["Si", 0.0, 0.8333, 0.4426], ["Si", 0.0, 0.3333, 0.4426], ["C", 1.0, 0.5, 0.4287], ["C", 0.1667, 0.8333, 0.4287], ["C", 0.0, 0.0, 0.4287], ["C", 0.1667, 0.3333, 0.4287], ["C", 0.3333, 0.6667, 0.4287], ["C", 0.3333, 0.1667, 0.4287], ["C", 0.5, 0.5, 0.4287], ["C", 0.6667, 0.8333, 0.4287], ["C", 0.5, 1.0, 0.4287], ["C", 0.6667, 0.3333, 0.4287], ["C", 0.8333, 0.6667, 0.4287], ["C", 0.8333, 0.1667, 0.4287], ["Si", 1.0, 0.5, 0.3865], ["Si", 0.1667, 0.8333, 0.3865], ["Si", 0.0, 0.0, 0.3865], ["Si", 0.1667, 0.3333, 0.3865], ["Si", 0.3333, 0.6667, 0.3865], ["Si", 0.3333, 0.1667, 0.3865], ["Si", 0.5, 0.5, 0.3865], ["Si", 0.6667, 0.8333, 0.3865], ["Si", 0.5, 1.0, 0.3865], ["Si", 0.6667, 0.3333, 0.3865], ["Si", 0.8333, 0.6667, 0.3865], ["Si", 0.8333, 0.1667, 0.3865], ["C", 0.1667, 0.6667, 0.3724], ["C", 0.3333, 0.0, 0.3724], ["C", 0.1667, 0.1667, 0.3724], ["C", 0.3333, 0.5, 0.3724], ["C", 0.5, 0.8333, 0.3724], ["C", 0.5, 0.3333, 0.3724], ["C", 0.6667, 0.6667, 0.3724], ["C", 0.8333, 0.0, 0.3724], ["C", 0.6667, 0.1667, 0.3724], ["C", 0.8333, 0.5, 0.3724], ["C", 0.0, 0.8333, 0.3724], ["C", 0.0, 0.3333, 0.3724], ["H", 0.1667, 0.6667, 0.3486], ["H", 0.3333, 0.0, 0.3486], ["H", 0.1667, 0.1667, 0.3486], ["H", 0.3333, 0.5, 0.3486], ["H", 0.5, 0.8333, 0.3486], ["H", 0.5, 0.3333, 0.3486], ["H", 0.6667, 0.6667, 0.3486], ["H", 0.8333, 0.0, 0.3486], ["H", 0.6667, 0.1667, 0.3486], ["H", 0.8333, 0.5, 0.3486], ["H", 0.0, 0.8333, 0.3486], ["H", 0.0, 0.3333, 0.3486], ["Si", 0.0063, 0.5094, 0.9982], ["Si", 0.1677, 0.84, 0.0018], ["Si", 0.0033, 0.0044, 0.001], ["Si", 0.1675, 0.3335, 0.9991], ["Si", 0.3308, 0.6711, 1.0], ["Si", 0.3317, 0.1703, 0.0026], ["Si", 0.5063, 0.5103, 0.9983], ["Si", 0.6683, 0.8387, 0.0006], ["Si", 0.5, 0.0045, 0.001], ["Si", 0.6638, 0.3342, 0.9988], ["Si", 0.8357, 0.6753, 0.9996], ["Si", 0.8349, 0.1744, 0.9972], ["C", 0.1672, 0.6721, 0.0148], ["C", 0.3348, 0.0048, 0.0153], ["C", 0.1666, 0.1701, 0.0153], ["C", 0.335, 0.5037, 0.0124], ["C", 0.5001, 0.8369, 0.0136], ["C", 0.501, 0.3394, 0.0134], ["C", 0.6697, 0.6724, 0.0144], ["C", 0.8355, 0.0067, 0.0129], ["C", 0.6679, 0.1709, 0.0137], ["C", 0.8336, 0.5035, 0.0113], ["C", 0.0002, 0.837, 0.0149], ["C", 0.0025, 0.3395, 0.0123], ["Si", 0.1665, 0.6669, 0.0564], ["Si", 0.3337, 0.0006, 0.0569], ["Si", 0.1664, 0.1673, 0.0568], ["Si", 0.3336, 0.5005, 0.0554], ["Si", 0.4999, 0.8338, 0.0562], ["Si", 0.5006, 0.3349, 0.056], ["Si", 0.6672, 0.6675, 0.0563], ["Si", 0.8337, 0.0016, 0.0557], ["Si", 0.6673, 0.1676, 0.0559], ["Si", 0.8333, 0.5003, 0.0552], ["Si", 0.9995, 0.8336, 0.0566], ["Si", 0.0003, 0.3345, 0.0552], ["C", 0.1667, 0.5, 0.0701], ["C", 0.3333, 0.8333, 0.0701], ["C", 0.1667, 1.0, 0.0701], ["C", 0.3333, 0.3333, 0.0701], ["C", 0.5, 0.6667, 0.0701], ["C", 0.5, 0.1667, 0.0701], ["C", 0.6667, 0.5, 0.0701], ["C", 0.8333, 0.8333, 0.0701], ["C", 0.6667, 1.0, 0.0701], ["C", 0.8333, 0.3333, 0.0701], ["C", 0.0, 0.6667, 0.0701], ["C", 0.0, 0.1667, 0.0701], ["Si", 0.1667, 0.5, 0.1123], ["Si", 0.3333, 0.8333, 0.1123], ["Si", 0.1667, 1.0, 0.1123], ["Si", 0.3333, 0.3333, 0.1123], ["Si", 0.5, 0.6667, 0.1123], ["Si", 0.5, 0.1667, 0.1123], ["Si", 0.6667, 0.5, 0.1123], ["Si", 0.8333, 0.8333, 0.1123], ["Si", 0.6667, 1.0, 0.1123], ["Si", 0.8333, 0.3333, 0.1123], ["Si", 0.0, 0.6667, 0.1123], ["Si", 0.0, 0.1667, 0.1123], ["C", 0.1667, 0.6667, 0.1263], ["C", 0.3333, 0.0, 0.1263], ["C", 0.1667, 0.1667, 0.1263], ["C", 0.3333, 0.5, 0.1263], ["C", 0.5, 0.8333, 0.1263], ["C", 0.5, 0.3333, 0.1263], ["C", 0.6667, 0.6667, 0.1263], ["C", 0.8333, 0.0, 0.1263], ["C", 0.6667, 0.1667, 0.1263], ["C", 0.8333, 0.5, 0.1263], ["C", 0.0, 0.8333, 0.1263], ["C", 0.0, 0.3333, 0.1263], ["Si", 0.1667, 0.6667, 0.1684], ["Si", 0.3333, 0.0, 0.1684], ["Si", 0.1667, 0.1667, 0.1684], ["Si", 0.3333, 0.5, 0.1684], ["Si", 0.5, 0.8333, 0.1684], ["Si", 0.5, 0.3333, 0.1684], ["Si", 0.6667, 0.6667, 0.1684], ["Si", 0.8333, 0.0, 0.1684], ["Si", 0.6667, 0.1667, 0.1684], ["Si", 0.8333, 0.5, 0.1684], ["Si", 0.0, 0.8333, 0.1684], ["Si", 0.0, 0.3333, 0.1684], ["C", 1.0, 0.5, 0.1823], ["C", 0.1667, 0.8333, 0.1823], ["C", 0.0, 0.0, 0.1823], ["C", 0.1667, 0.3333, 0.1823], ["C", 0.3333, 0.6667, 0.1823], ["C", 0.3333, 0.1667, 0.1823], ["C", 0.5, 0.5, 0.1823], ["C", 0.6667, 0.8333, 0.1823], ["C", 0.5, 1.0, 0.1823], ["C", 0.6667, 0.3333, 0.1823], ["C", 0.8333, 0.6667, 0.1823], ["C", 0.8333, 0.1667, 0.1823], ["Si", 1.0, 0.5, 0.2246], ["Si", 0.1667, 0.8333, 0.2246], ["Si", 0.0, 0.0, 0.2246], ["Si", 0.1667, 0.3333, 0.2246], ["Si", 0.3333, 0.6667, 0.2246], ["Si", 0.3333, 0.1667, 0.2246], ["Si", 0.5, 0.5, 0.2246], ["Si", 0.6667, 0.8333, 0.2246], ["Si", 0.5, 1.0, 0.2246], ["Si", 0.6667, 0.3333, 0.2246], ["Si", 0.8333, 0.6667, 0.2246], ["Si", 0.8333, 0.1667, 0.2246], ["C", 0.1667, 0.6667, 0.2386], ["C", 0.3333, 0.0, 0.2386], ["C", 0.1667, 0.1667, 0.2386], ["C", 0.3333, 0.5, 0.2386], ["C", 0.5, 0.8333, 0.2386], ["C", 0.5, 0.3333, 0.2386], ["C", 0.6667, 0.6667, 0.2386], ["C", 0.8333, 0.0, 0.2386], ["C", 0.6667, 0.1667, 0.2386], ["C", 0.8333, 0.5, 0.2386], ["C", 0.0, 0.8333, 0.2386], ["C", 0.0, 0.3333, 0.2386], ["H", 0.1667, 0.6667, 0.2625], ["H", 0.3333, 0.0, 0.2625], ["H", 0.1667, 0.1667, 0.2625], ["H", 0.3333, 0.5, 0.2625], ["H", 0.5, 0.8333, 0.2625], ["H", 0.5, 0.3333, 0.2625], ["H", 0.6667, 0.6667, 0.2625], ["H", 0.8333, 0.0, 0.2625], ["H", 0.6667, 0.1667, 0.2625], ["H", 0.8333, 0.5, 0.2625], ["H", 0.0, 0.8333, 0.2625], ["H", 0.0, 0.3333, 0.2625], ["Al", 0.9936, 0.8523, 0.938], ["Al", 0.8101, 0.9058, 0.7681], ["O", 0.4015, 0.9189, 0.7874], ["O", 0.8446, 0.0913, 0.7597], ["Al", 0.6877, 0.7018, 0.9427], ["Al", 0.3543, 0.067, 0.6834], ["O", 0.4758, 0.3448, 0.7451], ["O", 0.8562, 0.3167, 0.7976], ["O", 0.0488, 0.7387, 0.9176], ["Al", 0.4228, 0.0885, 0.7759], ["O", 0.4184, 0.5082, 0.8668], ["Al", 0.1683, 0.7052, 0.9428], ["O", 0.5459, 0.0856, 0.8479], ["O", 0.5744, 0.6702, 0.911], ["O", 0.6651, 0.3925, 0.8251], ["O", 0.2646, 0.6778, 0.7424], ["O", 0.5966, 0.4221, 0.8884], ["O", 0.3143, 0.6764, 0.9638], ["Al", 0.3608, 0.5499, 0.6741], ["O", 0.6854, 0.1242, 0.9043], ["Al", 0.847, 0.4776, 0.8075], ["O", 0.9311, 0.638, 0.8341], ["O", 0.0196, 0.9335, 0.8566], ["O", 0.2602, 0.0236, 0.7563], ["O", 0.5314, 0.1623, 0.6972], ["O", 0.0063, 0.6941, 0.7001], ["O", 0.0711, 0.5968, 0.7936], ["O", 0.1832, 0.5578, 0.6863], ["O", 0.9968, 0.0194, 0.648], ["Al", 0.1799, 0.1639, 0.9426], ["O", 0.1558, 0.3241, 0.6495], ["O", 0.125, 0.1503, 0.8083], ["O", 0.0015, 0.4819, 0.6461], ["O", 0.7681, 0.9799, 0.8669], ["O", 0.0725, 0.8636, 0.8025], ["Al", 0.4222, 0.2767, 0.8938], ["O", 0.6407, 0.3138, 0.9619], ["O", 0.7206, 0.7128, 0.8514], ["O", 0.8395, 0.7018, 0.9625], ["O", 0.0793, 0.418, 0.9063], ["Al", 0.6869, 0.8585, 0.8352], ["O", 0.4897, 0.7699, 0.8378], ["Nd", 0.1111, 0.3845, 0.7937], ["Al", 0.1144, 0.7351, 0.8197], ["O", 0.6038, 0.1478, 0.7613], ["O", 0.5152, 0.0005, 0.6466], ["Al", 0.6599, 0.7277, 0.7122], ["O", 0.2513, 0.148, 0.6992], ["O", 0.3116, 0.8846, 0.6949], ["Nd", 0.4771, 0.8876, 0.7355], ["O", 0.3397, 0.1842, 0.8584], ["Nd", 0.0669, 0.7473, 0.7532], ["Al", 0.3592, 0.5762, 0.8389], ["Al", 0.5993, 0.5846, 0.8784], ["O", 0.8443, 0.1674, 0.6469], ["O", 0.6666, 0.998, 0.8109], ["Al", 0.5114, 0.2293, 0.8367], ["O", 0.2726, 0.8269, 0.8405], ["O", 0.4637, 0.4995, 0.6501], ["O", 0.028, 0.0078, 0.9646], ["O", 0.5316, 0.5381, 0.9622], ["Al", 0.1499, 0.1635, 0.6685], ["O", 0.1718, 0.3108, 0.9629], ["O", 0.3023, 0.2954, 0.9164], ["Al", 0.7388, 0.1431, 0.7847], ["O", 0.8419, 0.8465, 0.9168], ["O", 0.3117, 0.7706, 0.9136], ["Al", 0.8335, 0.0017, 0.6717], ["Nd", 0.5507, 0.4718, 0.7897], ["O", 0.0587, 0.1812, 0.8704], ["O", 0.87, 0.296, 0.8626], ["O", 0.1673, 0.4749, 0.8439], ["O", 0.1025, 0.0218, 0.9134], ["O", 0.833, 0.303, 0.6936], ["Al", 0.9012, 0.7896, 0.8302], ["Al", 0.4586, 0.9126, 0.8242], ["O", 0.6676, 0.302, 0.6476], ["Al", 0.1265, 0.0479, 0.7764], ["Al", 0.1604, 0.7191, 0.679], ["Al", 0.3096, 0.2825, 0.7276], ["O", 0.4918, 0.0135, 0.9641], ["O", 0.0461, 0.3782, 0.7396], ["Al", 0.9802, 0.3379, 0.6695], ["O", 0.6693, 0.0012, 0.6891], ["O", 0.1599, 0.8112, 0.6468], ["Al", 0.2026, 0.5163, 0.7235], ["O", 0.1623, 0.8427, 0.9653], ["O", 0.8338, 0.6674, 0.6475], ["Nd", 0.8489, 0.3539, 0.9243], ["O", 0.7993, 0.8465, 0.8055], ["O", 0.9702, 0.922, 0.7549], ["O", 0.8242, 0.8533, 0.6933], ["O", 0.366, 0.5158, 0.8024], ["Al", 0.7216, 0.1253, 0.866], ["O", 0.1531, 0.2103, 0.7513], ["O", 0.6646, 0.8326, 0.964], ["Al", 0.4788, 0.1602, 0.9486], ["Al", 0.1506, 0.1248, 0.8455], ["Nd", 0.3163, 0.5113, 0.9242], ["Al", 0.671, 0.1702, 0.6728], ["Al", 0.0493, 0.3465, 0.8703], ["O", 0.7974, 0.5338, 0.7728], ["Al", 0.8592, 0.7055, 0.6847], ["O", 0.3087, 0.436, 0.7095], ["O", 0.6833, 0.8632, 0.6451], ["O", 0.65, 0.7903, 0.7479], ["Nd", 0.7048, 0.3779, 0.7265], ["Nd", 0.2354, 0.9101, 0.8873], ["O", 0.9956, 0.1664, 0.6933], ["Al", 0.5325, 0.855, 0.665], ["O", 0.4303, 0.1303, 0.9116], ["O", 0.3003, 0.1345, 0.6485], ["O", 0.3278, 0.1627, 0.9654], ["O", 0.5019, 0.7156, 0.694], ["Al", 0.9938, 0.1945, 0.7334], ["O", 0.025, 0.5347, 0.9616], ["O", 0.7067, 0.5917, 0.7081], ["O", 0.3717, 0.6952, 0.6466], ["Al", 0.9381, 0.9844, 0.8877], ["O", 0.424, 0.2049, 0.8024], ["O", 0.8302, 0.1847, 0.9614], ["Nd", 0.5666, 0.9058, 0.9244]]}, "structure_after_r2scan": {"lattice_angstrom": [[9.228, 5.328, 0.0], [-9.228, 5.328, 0.0], [0.0, 0.0, 44.847]], "sites_fractional": [["Si", 0.9987, 0.4994, 0.6107], ["Si", 0.1652, 0.8296, 0.6115], ["Si", 0.9968, 0.998, 0.6107], ["Si", 0.1635, 0.3305, 0.6114], ["Si", 0.3342, 0.668, 0.6103], ["Si", 0.3296, 0.1605, 0.6112], ["Si", 0.4929, 0.4971, 0.6142], ["Si", 0.6657, 0.8342, 0.6102], ["Si", 0.5008, 0.0008, 0.6095], ["Si", 0.6671, 0.3287, 0.6125], ["Si", 0.8319, 0.6639, 0.6124], ["Si", 0.8323, 0.165, 0.61], ["C", 0.1662, 0.6652, 0.5969], ["C", 0.332, 0.9973, 0.597], ["C", 0.1651, 0.1654, 0.5975], ["C", 0.3294, 0.4979, 0.5978], ["C", 0.4991, 0.8329, 0.5963], ["C", 0.4982, 0.3318, 0.5995], ["C", 0.663, 0.6637, 0.5989], ["C", 0.8328, 0.9989, 0.5965], ["C", 0.667, 0.1647, 0.5961], ["C", 0.8315, 0.4983, 0.5975], ["C", 0.999, 0.8324, 0.5979], ["C", 0.9988, 0.3316, 0.5972], ["Si", 0.1666, 0.6665, 0.5549], ["Si", 0.333, 0.9995, 0.5549], ["Si", 0.1665, 0.1666, 0.5551], ["Si", 0.3324, 0.4994, 0.5553], ["Si", 0.4997, 0.8332, 0.5545], ["Si", 0.5, 0.3335, 0.5561], ["Si", 0.6656, 0.6654, 0.5559], ["Si", 0.8332, 0.9997, 0.5546], ["Si", 0.6669, 0.1665, 0.5546], ["Si", 0.8326, 0.4996, 0.5554], ["Si", 0.9998, 0.8331, 0.5554], ["Si", 0.9999, 0.3331, 0.5549], ["C", 0.1667, 0.5, 0.541], ["C", 0.3333, 0.8333, 0.541], ["C", 0.1667, 1.0, 0.541], ["C", 0.3333, 0.3333, 0.541], ["C", 0.5, 0.6667, 0.541], ["C", 0.5, 0.1667, 0.541], ["C", 0.6667, 0.5, 0.541], ["C", 0.8333, 0.8333, 0.541], ["C", 0.6667, 1.0, 0.541], ["C", 0.8333, 0.3333, 0.541], ["C", 0.0, 0.6667, 0.541], ["C", 0.0, 0.1667, 0.541], ["Si", 0.1667, 0.5, 0.4988], ["Si", 0.3333, 0.8333, 0.4988], ["Si", 0.1667, 1.0, 0.4988], ["Si", 0.3333, 0.3333, 0.4988], ["Si", 0.5, 0.6667, 0.4988], ["Si", 0.5, 0.1667, 0.4988], ["Si", 0.6667, 0.5, 0.4988], ["Si", 0.8333, 0.8333, 0.4988], ["Si", 0.6667, 1.0, 0.4988], ["Si", 0.8333, 0.3333, 0.4988], ["Si", 0.0, 0.6667, 0.4988], ["Si", 0.0, 0.1667, 0.4988], ["C", 0.1667, 0.6667, 0.4847], ["C", 0.3333, 0.0, 0.4847], ["C", 0.1667, 0.1667, 0.4847], ["C", 0.3333, 0.5, 0.4847], ["C", 0.5, 0.8333, 0.4847], ["C", 0.5, 0.3333, 0.4847], ["C", 0.6667, 0.6667, 0.4847], ["C", 0.8333, 0.0, 0.4847], ["C", 0.6667, 0.1667, 0.4847], ["C", 0.8333, 0.5, 0.4847], ["C", 0.0, 0.8333, 0.4847], ["C", 0.0, 0.3333, 0.4847], ["Si", 0.1667, 0.6667, 0.4426], ["Si", 0.3333, 0.0, 0.4426], ["Si", 0.1667, 0.1667, 0.4426], ["Si", 0.3333, 0.5, 0.4426], ["Si", 0.5, 0.8333, 0.4426], ["Si", 0.5, 0.3333, 0.4426], ["Si", 0.6667, 0.6667, 0.4426], ["Si", 0.8333, 0.0, 0.4426], ["Si", 0.6667, 0.1667, 0.4426], ["Si", 0.8333, 0.5, 0.4426], ["Si", 0.0, 0.8333, 0.4426], ["Si", 0.0, 0.3333, 0.4426], ["C", 1.0, 0.5, 0.4287], ["C", 0.1667, 0.8333, 0.4287], ["C", 0.0, 0.0, 0.4287], ["C", 0.1667, 0.3333, 0.4287], ["C", 0.3333, 0.6667, 0.4287], ["C", 0.3333, 0.1667, 0.4287], ["C", 0.5, 0.5, 0.4287], ["C", 0.6667, 0.8333, 0.4287], ["C", 0.5, 1.0, 0.4287], ["C", 0.6667, 0.3333, 0.4287], ["C", 0.8333, 0.6667, 0.4287], ["C", 0.8333, 0.1667, 0.4287], ["Si", 1.0, 0.5, 0.3865], ["Si", 0.1667, 0.8333, 0.3865], ["Si", 0.0, 0.0, 0.3865], ["Si", 0.1667, 0.3333, 0.3865], ["Si", 0.3333, 0.6667, 0.3865], ["Si", 0.3333, 0.1667, 0.3865], ["Si", 0.5, 0.5, 0.3865], ["Si", 0.6667, 0.8333, 0.3865], ["Si", 0.5, 1.0, 0.3865], ["Si", 0.6667, 0.3333, 0.3865], ["Si", 0.8333, 0.6667, 0.3865], ["Si", 0.8333, 0.1667, 0.3865], ["C", 0.1667, 0.6667, 0.3724], ["C", 0.3333, 0.0, 0.3724], ["C", 0.1667, 0.1667, 0.3724], ["C", 0.3333, 0.5, 0.3724], ["C", 0.5, 0.8333, 0.3724], ["C", 0.5, 0.3333, 0.3724], ["C", 0.6667, 0.6667, 0.3724], ["C", 0.8333, 0.0, 0.3724], ["C", 0.6667, 0.1667, 0.3724], ["C", 0.8333, 0.5, 0.3724], ["C", 0.0, 0.8333, 0.3724], ["C", 0.0, 0.3333, 0.3724], ["H", 0.1667, 0.6667, 0.3486], ["H", 0.3333, 0.0, 0.3486], ["H", 0.1667, 0.1667, 0.3486], ["H", 0.3333, 0.5, 0.3486], ["H", 0.5, 0.8333, 0.3486], ["H", 0.5, 0.3333, 0.3486], ["H", 0.6667, 0.6667, 0.3486], ["H", 0.8333, 0.0, 0.3486], ["H", 0.6667, 0.1667, 0.3486], ["H", 0.8333, 0.5, 0.3486], ["H", 0.0, 0.8333, 0.3486], ["H", 0.0, 0.3333, 0.3486], ["Si", 0.0047, 0.5045, 0.9981], ["Si", 0.1666, 0.8354, 0.0015], ["Si", 0.003, 0.0006, 0.0009], ["Si", 0.168, 0.3298, 0.999], ["Si", 0.3301, 0.6665, 0.9998], ["Si", 0.3322, 0.1666, 0.0022], ["Si", 0.5058, 0.5066, 0.9984], ["Si", 0.6682, 0.8352, 0.0006], ["Si", 0.4999, 0.0009, 0.0011], ["Si", 0.6639, 0.3302, 0.9983], ["Si", 0.835, 0.6712, 0.9999], ["Si", 0.8356, 0.1706, 0.9978], ["C", 0.1666, 0.6683, 0.0145], ["C", 0.334, 0.001, 0.015], ["C", 0.1669, 0.1666, 0.0151], ["C", 0.3347, 0.5004, 0.0125], ["C", 0.4996, 0.8334, 0.0135], ["C", 0.5011, 0.3362, 0.0131], ["C", 0.6693, 0.6694, 0.0145], ["C", 0.8355, 0.0031, 0.013], ["C", 0.6678, 0.1676, 0.0137], ["C", 0.833, 0.5, 0.0113], ["C", 0.0, 0.8337, 0.0149], ["C", 0.0032, 0.3365, 0.0125], ["Si", 0.1663, 0.6663, 0.0562], ["Si", 0.3334, 0.9999, 0.0567], ["Si", 0.1665, 0.1667, 0.0566], ["Si", 0.3334, 0.4998, 0.0554], ["Si", 0.4997, 0.8332, 0.056], ["Si", 0.5005, 0.3343, 0.0557], ["Si", 0.6671, 0.6669, 0.0562], ["Si", 0.8338, 0.0009, 0.0556], ["Si", 0.6672, 0.1671, 0.0558], ["Si", 0.833, 0.4995, 0.0551], ["Si", 0.9995, 0.8331, 0.0565], ["Si", 0.0007, 0.3341, 0.0552], ["C", 0.1667, 0.5, 0.0701], ["C", 0.3333, 0.8333, 0.0701], ["C", 0.1667, 1.0, 0.0701], ["C", 0.3333, 0.3333, 0.0701], ["C", 0.5, 0.6667, 0.0701], ["C", 0.5, 0.1667, 0.0701], ["C", 0.6667, 0.5, 0.0701], ["C", 0.8333, 0.8333, 0.0701], ["C", 0.6667, 1.0, 0.0701], ["C", 0.8333, 0.3333, 0.0701], ["C", 0.0, 0.6667, 0.0701], ["C", 0.0, 0.1667, 0.0701], ["Si", 0.1667, 0.5, 0.1123], ["Si", 0.3333, 0.8333, 0.1123], ["Si", 0.1667, 1.0, 0.1123], ["Si", 0.3333, 0.3333, 0.1123], ["Si", 0.5, 0.6667, 0.1123], ["Si", 0.5, 0.1667, 0.1123], ["Si", 0.6667, 0.5, 0.1123], ["Si", 0.8333, 0.8333, 0.1123], ["Si", 0.6667, 1.0, 0.1123], ["Si", 0.8333, 0.3333, 0.1123], ["Si", 0.0, 0.6667, 0.1123], ["Si", 0.0, 0.1667, 0.1123], ["C", 0.1667, 0.6667, 0.1263], ["C", 0.3333, 0.0, 0.1263], ["C", 0.1667, 0.1667, 0.1263], ["C", 0.3333, 0.5, 0.1263], ["C", 0.5, 0.8333, 0.1263], ["C", 0.5, 0.3333, 0.1263], ["C", 0.6667, 0.6667, 0.1263], ["C", 0.8333, 0.0, 0.1263], ["C", 0.6667, 0.1667, 0.1263], ["C", 0.8333, 0.5, 0.1263], ["C", 0.0, 0.8333, 0.1263], ["C", 0.0, 0.3333, 0.1263], ["Si", 0.1667, 0.6667, 0.1684], ["Si", 0.3333, 0.0, 0.1684], ["Si", 0.1667, 0.1667, 0.1684], ["Si", 0.3333, 0.5, 0.1684], ["Si", 0.5, 0.8333, 0.1684], ["Si", 0.5, 0.3333, 0.1684], ["Si", 0.6667, 0.6667, 0.1684], ["Si", 0.8333, 0.0, 0.1684], ["Si", 0.6667, 0.1667, 0.1684], ["Si", 0.8333, 0.5, 0.1684], ["Si", 0.0, 0.8333, 0.1684], ["Si", 0.0, 0.3333, 0.1684], ["C", 1.0, 0.5, 0.1823], ["C", 0.1667, 0.8333, 0.1823], ["C", 0.0, 0.0, 0.1823], ["C", 0.1667, 0.3333, 0.1823], ["C", 0.3333, 0.6667, 0.1823], ["C", 0.3333, 0.1667, 0.1823], ["C", 0.5, 0.5, 0.1823], ["C", 0.6667, 0.8333, 0.1823], ["C", 0.5, 1.0, 0.1823], ["C", 0.6667, 0.3333, 0.1823], ["C", 0.8333, 0.6667, 0.1823], ["C", 0.8333, 0.1667, 0.1823], ["Si", 1.0, 0.5, 0.2246], ["Si", 0.1667, 0.8333, 0.2246], ["Si", 0.0, 0.0, 0.2246], ["Si", 0.1667, 0.3333, 0.2246], ["Si", 0.3333, 0.6667, 0.2246], ["Si", 0.3333, 0.1667, 0.2246], ["Si", 0.5, 0.5, 0.2246], ["Si", 0.6667, 0.8333, 0.2246], ["Si", 0.5, 1.0, 0.2246], ["Si", 0.6667, 0.3333, 0.2246], ["Si", 0.8333, 0.6667, 0.2246], ["Si", 0.8333, 0.1667, 0.2246], ["C", 0.1667, 0.6667, 0.2386], ["C", 0.3333, 0.0, 0.2386], ["C", 0.1667, 0.1667, 0.2386], ["C", 0.3333, 0.5, 0.2386], ["C", 0.5, 0.8333, 0.2386], ["C", 0.5, 0.3333, 0.2386], ["C", 0.6667, 0.6667, 0.2386], ["C", 0.8333, 0.0, 0.2386], ["C", 0.6667, 0.1667, 0.2386], ["C", 0.8333, 0.5, 0.2386], ["C", 0.0, 0.8333, 0.2386], ["C", 0.0, 0.3333, 0.2386], ["H", 0.1667, 0.6667, 0.2625], ["H", 0.3333, 0.0, 0.2625], ["H", 0.1667, 0.1667, 0.2625], ["H", 0.3333, 0.5, 0.2625], ["H", 0.5, 0.8333, 0.2625], ["H", 0.5, 0.3333, 0.2625], ["H", 0.6667, 0.6667, 0.2625], ["H", 0.8333, 0.0, 0.2625], ["H", 0.6667, 0.1667, 0.2625], ["H", 0.8333, 0.5, 0.2625], ["H", 0.0, 0.8333, 0.2625], ["H", 0.0, 0.3333, 0.2625], ["Al", 0.9935, 0.8418, 0.9382], ["Al", 0.8056, 0.883, 0.7681], ["O", 0.3942, 0.8903, 0.7872], ["O", 0.8444, 0.0709, 0.7606], ["Al", 0.6871, 0.696, 0.9426], ["Al", 0.3569, 0.0495, 0.6794], ["O", 0.4672, 0.3187, 0.7451], ["O", 0.8523, 0.2888, 0.8001], ["O", 0.0463, 0.728, 0.9171], ["Al", 0.4157, 0.0588, 0.7753], ["O", 0.4105, 0.4918, 0.8689], ["Al", 0.1621, 0.6929, 0.9421], ["O", 0.5413, 0.0602, 0.8486], ["O", 0.568, 0.6651, 0.9116], ["O", 0.6567, 0.3654, 0.8258], ["O", 0.2569, 0.6608, 0.7417], ["O", 0.5923, 0.4135, 0.8908], ["O", 0.3132, 0.667, 0.9632], ["Al", 0.3566, 0.5351, 0.6742], ["O", 0.6745, 0.1012, 0.9067], ["Al", 0.8411, 0.452, 0.8075], ["O", 0.9222, 0.614, 0.8336], ["O", 0.0165, 0.9136, 0.8567], ["O", 0.2518, 0.9913, 0.7561], ["O", 0.5282, 0.1592, 0.6957], ["O", 0.0185, 0.6929, 0.6997], ["O", 0.0629, 0.571, 0.7935], ["O", 0.1678, 0.5268, 0.6873], ["O", 0.9897, 0.0126, 0.6479], ["Al", 0.179, 0.1536, 0.9425], ["O", 0.1521, 0.3174, 0.6499], ["O", 0.1178, 0.1271, 0.808], ["O", 0.0104, 0.4972, 0.6469], ["O", 0.7637, 0.9627, 0.8664], ["O", 0.0669, 0.8394, 0.8023], ["Al", 0.4171, 0.2658, 0.8933], ["O", 0.6428, 0.3068, 0.9613], ["O", 0.7163, 0.6961, 0.8523], ["O", 0.838, 0.6956, 0.9628], ["O", 0.0846, 0.4083, 0.9069], ["Al", 0.6808, 0.8382, 0.8348], ["O", 0.4816, 0.7434, 0.8372], ["Nd", 0.1042, 0.355, 0.7942], ["Al", 0.1075, 0.7101, 0.8198], ["O", 0.5979, 0.121, 0.7607], ["O", 0.5086, 0.004, 0.6467], ["Al", 0.6554, 0.7113, 0.7113], ["O", 0.2442, 0.1214, 0.6982], ["O", 0.3405, 0.8615, 0.6908], ["Nd", 0.4775, 0.8619, 0.737], ["O", 0.3359, 0.1666, 0.8582], ["Nd", 0.0647, 0.7249, 0.7537], ["Al", 0.3522, 0.5496, 0.8389], ["Al", 0.5942, 0.5736, 0.8796], ["O", 0.8402, 0.1681, 0.6479], ["O", 0.6565, 0.97, 0.8097], ["Al", 0.5045, 0.2003, 0.8367], ["O", 0.265, 0.8078, 0.8412], ["O", 0.4625, 0.4935, 0.65], ["O", 0.0278, 0.0018, 0.9645], ["O", 0.5292, 0.5333, 0.9623], ["Al", 0.1429, 0.1504, 0.669], ["O", 0.1758, 0.3064, 0.9629], ["O", 0.2961, 0.283, 0.9159], ["Al", 0.7339, 0.1194, 0.7848], ["O", 0.8398, 0.8319, 0.9167], ["O", 0.307, 0.7607, 0.9133], ["Al", 0.8227, 0.9916, 0.6724], ["Nd", 0.5388, 0.4317, 0.7901], ["O", 0.053, 0.1618, 0.8703], ["O", 0.864, 0.2775, 0.868], ["O", 0.1591, 0.4488, 0.8432], ["O", 0.102, 0.0079, 0.9134], ["O", 0.835, 0.3055, 0.694], ["Al", 0.8951, 0.7672, 0.8304], ["Al", 0.4509, 0.8863, 0.8242], ["O", 0.6719, 0.3037, 0.6475], ["Al", 0.1197, 0.0197, 0.7764], ["Al", 0.1606, 0.6986, 0.6761], ["Al", 0.303, 0.2561, 0.7267], ["O", 0.4908, 0.0066, 0.9641], ["O", 0.0479, 0.3574, 0.7421], ["Al", 0.987, 0.3489, 0.6703], ["O", 0.6624, 0.9963, 0.6904], ["O", 0.1687, 0.82, 0.6477], ["Al", 0.1992, 0.4956, 0.7246], ["O", 0.1573, 0.8318, 0.9649], ["O", 0.8371, 0.6638, 0.648], ["Nd", 0.8517, 0.3323, 0.9248], ["O", 0.7945, 0.8238, 0.8056], ["O", 0.9631, 0.894, 0.7549], ["O", 0.8176, 0.8408, 0.6927], ["O", 0.3598, 0.4828, 0.8031], ["Al", 0.7149, 0.1043, 0.8687], ["O", 0.1494, 0.184, 0.7513], ["O", 0.6642, 0.8274, 0.964], ["Al", 0.4807, 0.1535, 0.9476], ["Al", 0.1452, 0.1051, 0.8454], ["Nd", 0.3168, 0.4986, 0.9252], ["Al", 0.6743, 0.1699, 0.6723], ["Al", 0.0471, 0.3292, 0.8715], ["O", 0.7833, 0.4982, 0.7724], ["Al", 0.8657, 0.7002, 0.6852], ["O", 0.305, 0.4154, 0.7096], ["O", 0.6668, 0.8611, 0.6464], ["O", 0.6451, 0.7748, 0.7472], ["Nd", 0.6915, 0.36, 0.726], ["Nd", 0.2314, 0.8982, 0.8872], ["O", 0.9902, 0.1494, 0.6942], ["Al", 0.5069, 0.8519, 0.6681], ["O", 0.4231, 0.1172, 0.911], ["O", 0.2986, 0.1317, 0.6476], ["O", 0.3297, 0.1565, 0.965], ["O", 0.4943, 0.7005, 0.6947], ["Al", 0.9911, 0.1734, 0.7339], ["O", 0.0197, 0.5239, 0.9612], ["O", 0.7123, 0.5811, 0.7085], ["O", 0.3549, 0.6833, 0.6477], ["Al", 0.9332, 0.9665, 0.8873], ["O", 0.4176, 0.1741, 0.8023], ["O", 0.8356, 0.1804, 0.962], ["Nd", 0.5485, 0.8839, 0.9267]]}, "definitions": "The barrier for holes is the channel's valence edge less the insulator's, and that for electrons is the insulator's conduction edge less the channel's. By our own rule, the glass's valence edge passes over one filled level for every 20 anions, which in oxides usually puts it 0.2 to 0.7 eV under the highest, and with nitrogen can put it further. Its conduction edge passes over up to as many empty levels that are spread over fewer than ten atoms.", "run_times": ["r²SCAN and HSE06 on the channel's crystal in our DFT code (8 atoms): 8 s on 16 vCPUs (Intel Xeon).", "melt, quench and vibrations of the glass with PET-MAD, 6 runs (115 atoms): 941 to 2,839 s each on 4 vCPUs (AMD EPYC, Intel Xeon).", "r²SCAN relaxation of the glass in our DFT code, 6 runs (115 atoms): 229 to 498 s each on 16 vCPUs (AMD EPYC, Intel Xeon).", "levels of the glass in our DFT code, once with HSE06 and twice with dielectric-dependent PBE0, 6 runs (115 atoms): 176 to 435 s each on 16 vCPUs (AMD EPYC, Intel Xeon).", "melt and quench of the insulator on the channel with PET-MAD, 10 runs (290 atoms): 1,314 to 1,888 s each on 16 vCPUs (AMD EPYC).", "r²SCAN relaxation of the stack in our DFT code, 10 runs (386 atoms): 191 to 521 s each on 16 vCPUs (AMD EPYC)."]}